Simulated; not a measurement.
{"formula": "SnTe", "space_group": "Fm-3m", "property": "the elastic constants, and the bulk, shear and Young's moduli", "method": {"name": "small strains, starting from the crystal as relaxed in LAK", "program": "VASP 6.6.1", "run_in": "LAK", "as_run": ["VASP strained the relaxed crystal, in LAK."], "in_general": "The cell is strained slightly along each independent direction, its atoms are relaxed, and the elastic constants are read from the stresses, in the ground state's own method and magnetic order. The moduli are Hill's means for a dense polycrystal at 0 K. They say how a perfect crystal gives at first, and nothing of when it yields or breaks. Our DFT code, VASP or ABINIT gives the forces and stresses, and our own scripts fit the constants to them. Outside our DFT code they also relax the atoms, and they correct VASP's stress for its cutoff."}, "notes": ["VASP strained the relaxed crystal, in LAK."], "structure": {"cell": {"a": 6.537}, "sites": [["Sn", "4a", 0, 0, 0], ["Te", "4b", 0.5, 0.5, 0.5]], "relaxed_in": "LAK", "starting_structure": "a measured one from the Crystallography Open Database"}, "values": {"bulk_modulus_in_GPa": 35, "shear_modulus_in_GPa": 26, "Young's_modulus_in_GPa": 63}, "notes_on_the_results": {"notes": ["Elastic constants in GPa (atoms relaxed under strains of about 1%): C₁₁ = 96.5, C₁₂ = 4.7, C₄₄ = 17.4.", "A polycrystal, by Hill's mean: bulk modulus 35.3 GPa, shear modulus 26.0 GPa, Young's modulus 62.6 GPa, Poisson's ratio 0.20."]}, "run_times": {"this_calculation": ["The learned potential PET-OMat, finite-difference Hessian to precondition DFT's relaxation, 2 runs (2 atoms): 1 s each on 4 vCPUs (AMD EPYC).", "VASP, LAK relaxation in a fixed cell for the elastic constants, 2 runs (2 atoms, 9×9×9 k-mesh, 1 step): 30 to 63 s each on 16 vCPUs (AMD EPYC).", "Together these used 25 vCPU-minutes."]}}